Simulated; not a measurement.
{"formula": "Cu6InGa", "space_group": "Pmm2", "property": "optical response and colour of a metal", "method": {"name": "r²SCAN", "program": "dft", "known_error": "In our tests on 21 metals, its reflectance near 633 nm missed the measured one by 4 percentage points in the median, but by 19 to 28 in copper, TiN and AuAl₂, and in an earlier test by 38 in VN."}, "notes": ["The spectrum is that of independent particles, without local fields or spin–orbit coupling. The free electrons' damping isn't calculated, but taken as 0.1 eV. The transitions between bands are smeared by 0.1 eV, and their lifetimes, which would smooth peaks and dips, are left out.", "A reflectance is a flat surface's at normal incidence, and the colour is that of its mirror reflection in daylight. They and ε are means over polarisations. The film is free-standing and has that mean ε, and the sunlight is AM1.5G. The sphere is far smaller than the wavelength, and a value for a range is a mean over photon energy. The dip is the lowest clear local minimum from 390 to 750 nm, and its place is only rough.", "r²SCAN puts the filled d bands of Cu too high, so any transitions from them begin too low, in a true metal by some tenths of an eV.", "The lowest plasmon is taken as the first energy at which ε₁ rises through zero with an ε₂ under 2, or under 5 if that zero is sharp. The strongest peak of energy loss can lie far higher. Over 8 eV ε₁ often grazes zero, so the plasmon can be many eV wide, and another zero could have counted. Its energy hasn't been tested against measurement."], "values": {"unscreened_plasma_energy_of_free_electrons_eV": 8.14, "least_unscreened_plasma_energy_over_polarisations_eV": 7.64, "polarisation_of_plasmon_and_onset": "along a", "lowest_plasmon_eV": 12.94, "interband_onset_eV": null, "reflectance_percent": {"450 nm": 40, "550 nm": 66, "633 nm": 87, "650 nm": 88}, "permittivity_at_633_nm": {"ε1": -13, "ε2": 4.0}, "dip_in_reflectance": {"wavelength_nm": 480, "reflectance_percent": 33}, "interband_ε2": {"0.5 eV": 77, "0.75 eV": 28, "1 eV": 13, "1.25 eV": 7.1, "1.5 eV": 6.7, "2 eV": 3.0, "3 eV": 14, "5 eV": 6.5}, "plasmonic_quality_−ε1/ε2_at_633_nm": 3.4, "colour_CIELAB": {"L*": 85, "a*": 12, "b*": 28, "C*": 30}, "sunlight_absorbed_by_an_opaque_piece_percent": 21, "daylight_through_a_10_nm_film_percent": 57, "width_of_hyperbolic_range_eV": 0.0, "absorption_of_a_small_sphere_in_water_um2_per_um3": {"400 to 700 nm": 26, "700 to 1350 nm": 1.2}, "mean_interband_ε2_from_800_to_2500_nm": 21}, "structure": {"cell": {"a": 4.249, "b": 5.402, "c": 4.529}, "sites": [["Cu", "1a", 0, 0, 0], ["Cu", "1d", 0.5, 0.5, 0.3733], ["Cu", "2g", 0, 0.2356, 0.5013], ["Cu", "2h", 0.5, 0.2345, 0.8353], ["In", "1b", 0, 0.5, -0.0011], ["Ga", "1c", 0.5, 0, 0.3365]], "relaxed_in": "r²SCAN", "starting_structure": "a calculated one from the Alexandria database"}, "ground_state": {"method": "r²SCAN", "program": "dft", "energy_above_hull_meV_per_atom": 28, "magnetic_order": "none"}, "notes_on_the_results": {"notes": ["The free electrons' plasma energy is 8.14 eV (8.9 along a, 7.6 along b and 7.8 along c). The plasmon is given for light polarised along a, where the crystal conducts best. That polarisation's ε₁ first rises through zero at 2.48 eV, but with an ε₂ of 7.3 that is too damped to count as a plasmon. The lowest zero that is sharp, or has little loss, is the plasmon at 12.94 eV. By axis, the lowest plasmons are: none under 8 eV (a zero at 2.48 eV is too damped) along a, 2.48 eV along b and none under 8 eV (a zero at 2.61 eV is too damped) along c.", "Up to 8 eV, the mean ε₂ of the transitions between bands has a local peak of 14 at 3.0 eV. For light polarised along a, the ε₂ of the transitions between bands is already over 1 at 0.3 eV, the lowest energy that is looked at, so no onset is given. A clear window, in which it stays under 1 just above the plasmon, is looked for only where the plasmon lies under 5 eV.", "At 633 nm, depending on the polarisation, it reflects 88% along a, 89% along b and 85% along c, a contrast of 4 points.", "Between 0.5 and 5 eV, a small sphere of it in water absorbs with its most prominent peak at 2.35 eV, where its cross-section for each volume is 57 μm² per μm³ and ε is −3.3 + 2.9i for the polarisation that absorbs most. By 5 eV that cross-section has risen further, to 81. The sphere's plasmon needs ε₁ near −3.5 and a small ε₂.", "From 2.85 eV to 3.03 eV, ε₁ is negative for one polarisation and positive for another, and that is the widest of several such stretches. But to count as hyperbolic it has to be larger in size than ε₂ in both, and no such range is 0.05 eV wide. Within that stretch it comes nearest at 2.96 eV, where ε is −1.4 + 14i along a, 1.6 + 15i along b and 0.28 + 13i along c."]}, "run_times": {"this_property": ["r²SCAN single point with independent-particle optics (8 atoms, 588 k-points, 294-point k-mesh for the optics, 106 bands, k·p interpolation between the k-points): 2.0 min on 4 vCPUs (AMD EPYC)."]}}